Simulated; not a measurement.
{"formula": "Pt4CuGa", "space_group": "C2/m", "property": "optical response and colour of a metal", "method": {"name": "r²SCAN", "program": "dft", "known_error": "In our tests on 21 metals, its reflectance near 633 nm missed the measured one by 4 percentage points in the median, but by 19 to 28 in copper, TiN and AuAl₂, and in an earlier test by 38 in VN."}, "notes": ["The spectrum is that of independent particles, without local fields or spin–orbit coupling. The free electrons' damping isn't calculated, but taken as 0.1 eV. The transitions between bands are smeared by 0.1 eV, and their lifetimes, which would smooth peaks and dips, are left out.", "A reflectance is a flat surface's at normal incidence, and the colour is that of its mirror reflection in daylight. They and ε are means over polarisations. The film is free-standing and has that mean ε, and the sunlight is AM1.5G. The sphere is far smaller than the wavelength, and a value for a range is a mean over photon energy.", "The lowest plasmon is taken as the first energy at which ε₁ rises through zero with an ε₂ under 2, or under 5 if that zero is sharp. The strongest peak of energy loss can lie far higher. Over 8 eV ε₁ often grazes zero, so the plasmon can be many eV wide, and another zero could have counted. Its energy hasn't been tested against measurement."], "values": {"unscreened_plasma_energy_of_free_electrons_eV": 6.58, "least_unscreened_plasma_energy_over_polarisations_eV": 5.87, "polarisation_of_plasmon_and_onset": "in the direction in which the crystal conducts best", "lowest_plasmon_eV": 23.02, "interband_onset_eV": null, "reflectance_percent": {"450 nm": 55, "550 nm": 61, "633 nm": 66, "650 nm": 66}, "permittivity_at_633_nm": {"ε1": -10, "ε2": 19}, "interband_ε2": {"0.5 eV": 50, "0.75 eV": 37, "1 eV": 32, "1.25 eV": 29, "1.5 eV": 24, "2 eV": 18, "3 eV": 11, "5 eV": 6.3}, "plasmonic_quality_−ε1/ε2_at_633_nm": 0.54, "colour_CIELAB": {"L*": 82, "a*": 1, "b*": 6, "C*": 6}, "sunlight_absorbed_by_an_opaque_piece_percent": 32, "daylight_through_a_10_nm_film_percent": 25, "width_of_hyperbolic_range_eV": 0.0, "absorption_of_a_small_sphere_in_water_um2_per_um3": {"400 to 700 nm": 18, "700 to 1350 nm": 4.1}, "mean_interband_ε2_from_800_to_2500_nm": 33}, "structure": {"cell": {"a": 11.369, "b": 2.806, "c": 5.579, "beta": 104.29}, "sites": [["Pt", "4i", 0.3436, 0, 0.172], ["Pt", "4i", 0.3435, 0, 0.6714], ["Cu", "2a", 0, 0, 0], ["Ga", "2c", 0, 0, 0.5]], "relaxed_in": "r²SCAN", "starting_structure": "a calculated one from the Alexandria database"}, "ground_state": {"method": "r²SCAN", "program": "dft", "energy_above_hull_meV_per_atom": 30, "magnetic_order": "none"}, "notes_on_the_results": {"notes": ["The free electrons' plasma energy is 6.58 eV (7.4 along b, 6.4 perpendicular to the ab plane and 5.9 along a). The plasmon is given for light polarised in the direction in which the crystal conducts best. That polarisation's ε₁ first rises through zero at 4.88 eV, but with an ε₂ of 6.0 that is too damped to count as a plasmon. The lowest zero that is sharp, or has little loss, is the plasmon at 23.02 eV.", "For light polarised in the direction in which the crystal conducts best, the ε₂ of the transitions between bands is already over 1 at 0.3 eV, the lowest energy that is looked at, so no onset is given. A clear window, in which it stays under 1 just above the plasmon, is looked for only where the plasmon lies under 5 eV.", "At 633 nm, depending on the polarisation, the reflectance runs from 63 to 67%, a contrast of 4 points.", "The absorption of a small sphere of it in water has no strong, clear peak between 0.5 and 5 eV, but rises to 64 μm² per μm³ by 5 eV. The sphere's plasmon needs ε₁ near −3.5 and a small ε₂.", "From 4.89 eV to 5.21 eV, ε₁ is negative for one polarisation and positive for another, and that is the widest of several such stretches. But to count as hyperbolic it has to be larger in size than ε₂ in both, and no such range is 0.05 eV wide. Within that stretch it comes nearest at 5.00 eV, where ε is −0.37 + 6.5i at 46° from a and 0.36 + 6.1i along b."]}, "run_times": {"this_property": ["r²SCAN single point with independent-particle optics (6 atoms, 756 k-points, 378-point k-mesh for the optics, 102 bands, k·p interpolation between the k-points): 93 s on 4 vCPUs (Intel Xeon)."]}}